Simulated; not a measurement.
{"formula": "ZnCrSiO5", "space_group": "P-1", "property": "refractive index and optical absorption", "method": {"name": "r²SCAN+U by independent particles, moved to HSE06's gap, without excitons, local fields, phonons or spin–orbit coupling", "program": "dft", "known_error": "We have no test on magnets, and in our tests on 54 other crystals with direct gaps over 1.2 eV, it missed the refractive index measured below the gap by 3% on average."}, "notes": ["HSE06 can hold up moments and open a false gap in a compound that is really a metal, as many with one d electron or a mixed valence are.", "The onsets share the error of HSE06's gap. In our tests on 44 magnetic insulators of 3d metals, HSE06 missed the measured gap, mostly an edge of absorption, by 0.7 eV on average, and was usually too wide.", "Coordinates of k are in the reciprocal axes of the conventional cell.", "The remaining notes are on the crystal's structure and ground state.", "r²SCAN+U can choose the wrong magnetic order, or give one to a crystal that really has none."], "caution": "Some of these results are doubtful; see the notes after them.", "structure": {"cell": {"a": 5.247, "b": 5.332, "c": 6.948, "alpha": 107.31, "beta": 107.8, "gamma": 98.52}, "sites": [["Zn", "2i", 0.2626, 0.6344, 0.2412], ["Cr", "1a", 0, 0, 0], ["Cr", "1b", 0, 0, 0.5], ["Si", "2i", 0.3206, 0.6314, 0.7471], ["O", "2i", 0.0868, 0.938, 0.256], ["O", "2i", 0.1305, 0.6715, 0.8958], ["O", "2i", 0.2278, 0.7483, 0.554], ["O", "2i", 0.32, 0.3082, 0.6546], ["O", "2i", 0.3495, 0.2483, 0.1063]], "relaxed_in": "r²SCAN+U (U = 1 eV on Cr)", "starting_structure": "a calculated one from the Alexandria database"}, "values": {"refractive_index_at_long_wavelengths": 2.22, "electronic_permittivity": 4.93, "refractive_index_at_589_nm": 2.51, "refractive_index_at_589_nm_by_polarisation": {"at 37° from b": 2.12, "at 52° from a": 2.31, "along c": 3.02}, "birefringence_at_long_wavelengths": 0.469, "birefringence_at_589_nm": 0.903, "abbe_number": null, "onset_of_direct_absorption_at_1_per_μm_eV": 1.81, "onset_above_band_gap_eV": 0.17, "onset_of_direct_absorption_at_10_per_μm_eV": 2.41, "direct_absorption_at_589_nm_per_μm": 6.6, "efficiency_of_an_ideal_solar_cell_0.5_μm_thick_by_direct_absorption_percent": 23.6}, "ground_state": {"method": "r²SCAN+U", "program": "dft", "energy_above_hull_meV_per_atom": 90, "magnetic_order": "ferromagnetic", "kind_of_order_is_decided_in_this_method": false}, "notes_on_the_results": {"notes": ["Every transition is moved up by 1.36 eV, which makes the least direct gap 1.80 eV, as in HSE06. The band gap in HSE06 is 1.64 eV, and without phonons nothing is absorbed between the two.", "The transition across r²SCAN+U's least direct gap, at the zone-boundary point k = (0, 0.5, 0), is forbidden or nearly so: its Kane energy 2|p|²/m is under 0.01 eV. No transition at that point up to 3.0 eV higher has a mean Kane energy of 1 eV.", "Some polarisation reaches 1 per μm at 1.80 eV, and at 2.08 eV all of them do, a spread of 0.28 eV. The first polarisation lies at 46° from a and the last at 34° from b, 84° apart.", "Up to 9 eV, the mean ε₂, smoothed by 0.1 eV, has peaks of 5.1 at 2.9 eV, 3.1 at 5.1 eV, 3.4 at 6.0 eV and 3.3 at 7.5 eV.", "Light of 589 nm lies above the direct gap, so the index there is the real part of a complex one, which we haven't tested and which can change fast with the wavelength. The mean index doesn't rise from 656 nm to 486, where it is 2.64 and 2.57, so it has no Abbe number.", "Sunlight (AM1.5G) offers 24.2 mA/cm² above the band gap of 1.64 eV, of which a film 500 nm thick on a mirror, with no reflection at its front, absorbs 19.1 by direct transitions. With only the radiative loss of a perfect absorber with that gap, a film's efficiency would be 23.6%. That is as uncertain as the absorption near the edge.", "The shift exceeds the gap that it corrects, so the strength of the absorption near the edge is uncertain. Where that absorption is strong, the index is uncertain too, even at long wavelengths. In a magnet one shift for all transitions is crude, and those within an ion's own shell, which colour many such crystals, are missing.", "The remaining notes are on the crystal's structure and ground state.", "The magnetic order is undecided, since the lowest states are too close to rank with confidence.", "The gap depends on the order: in r²SCAN+U and on the same k-points, another state, with opposed spins and no net moment, has a gap that is 0.21 eV wider.", "In our tests on oxides of tetravalent or pentavalent Cr, so narrow a gap in r²SCAN with a U was typically a quarter of HSE06's. So it may be several times too narrow, though the only one that we could set against measurement was too wide."]}, "run_times": {"this_property": ["HSE06 single point with band energies (16 atoms, 45 k-points, bands at 14 k-points, spin-polarised): 40 s on 16 vCPUs (AMD EPYC).", "r²SCAN+U single point with independent-particle optics (16 atoms, 280 k-points, 113 bands, k·p interpolation between the k-points, spin-polarised): 69 s on 16 vCPUs (AMD EPYC).", "r²SCAN+U single point with independent-particle optics (16 atoms, 280 k-points, 1 k-point for the optics, 29 empty bands, spin-polarised): 66 s on 16 vCPUs (AMD EPYC).", "Together these used 47 vCPU-minutes."]}}